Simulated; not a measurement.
{"molecule": "PCl2(OtBu)", "what": "The cross section and rate for the ionisation of (tert-butoxy)dichlorophosphine by electrons, with its polarisability, in the gas", "formula": "C4H9Cl2OP", "ligands": {"OtBu": "tert-butoxo"}, "about": "Each species is calculated as one molecule in vacuum, in its lowest form found. Molecules are chosen to fill series, and some have never been made.", "series": ["The ions of MCl2(OtBu), in the gas", "The ions of P(OtBu)X2, in the gas", "The ions of PCl2X, in the gas"], "method": {"structure": "The lowest form found of the neutral, a singlet, from starts that the learned potential OrbMol-v2 proposed. It was relaxed in ωB97X-D3(BJ), in PySCF.", "cross_section": "The binary-encounter-Bethe (BEB) model of Kim and Rudd (Phys. Rev. A 50, 3954), a formula with no fitted constant, on the binding and kinetic energies of Hartree–Fock orbitals from PySCF 2.15.1. Those are in def2-TZVP. The level with the largest share (94%) of the orbital that ωB97X-D3(BJ)'s ion lacks is moved to ωB97M-V's vertical ionisation energy, as is any that lies above that, and the others keep Hartree–Fock's energies, which are often too deep. The rates depend strongly on those levels, so they're rougher than the peak. It's the total over all the ions that a collision gives, but leaves out excitation followed by autoionisation. Orbitals of like energies are listed together. Atoms beyond Ne have that basis uncontracted, and SBKJC core potentials, after Huo and Kim (Chem. Phys. Lett. 319, 576). Ionisation from those cores is left out.", "on_G₀W₀'s_levels": "The same sum, on ωB97X-D3(BJ)'s orbitals in that basis, with their binding energies from PySCF's G₀W₀ (density-fitted, by analytic continuation), and with no level moved. Each estimates a band of the photoelectron spectrum, without spin–orbit coupling, though beyond about 20 eV a real band often breaks up into satellites. Levels that DFT puts deeper than 40 eV only keep DFT's energies, and are marked so. A level's make-up is Löwdin's, in the free atoms' orbitals.", "dipole_and_polarisability": "ωB97M-V without its VV10 term, in PySCF, with all electrons in x2c-TZVPPall and diffuse functions. The polarisability is the electronic part alone, from the dipole in small static fields."}, "checks_against_measurements": ["On 13 measured peak cross sections of main-group molecules (etchants, CO2 and halides of Si, Ga, Ge and Sn), BEB on Hartree–Fock's levels is off by a mean of 1.54 Å² (20.6%), and it misses the limits that were set beforehand (20% in values, 50% in their differences, and 85% of those with the right sign). Its mean signed error is -9.8%, and its largest is 3.71 Å². Its differences between related molecules are 38% off, and 10 of the 11 that are clearly not zero have the right sign. On those 13, BEB on G₀W₀'s levels is off by 22.7%, and misses the limits too. On 7 more (alcohols, oxides of nitrogen and C2H2), which are too few to judge, the two are off by 12.5% and 20.6%, or 16.1% and 19.5% with a rough value for SiMe4.", "The rates, and the cross sections away from the peak, aren't checked.", "On 240 measured photoelectron bands up to 20 eV, of 50 small closed-shell molecules with no metal (matched in order), G₀W₀ is off by a mean of 0.24 eV (1.6%) and at most 1.0 eV, which passes the limit of 3% that was set beforehand. On 58 measured first bands of closed shells, many with heavy atoms, G₀W₀ is off by a mean of 0.15 eV (1.3%) and at most 0.5 eV, which passes the limit of 3% that was set beforehand. Radicals' aren't checked.", "On 16 measured polarisabilities (of hydrides, halides, three metallocenes and OsO4), ωB97M-V is off by a mean of 0.31 Å³ (3.6%), which passes the limit of 6% that was set beforehand, as do its trends. It had no case like this one, so this counts as unchecked."], "vertical_ionisation_energy_eV": {"ωB97M-V": 9.73, "PBE0-D3(BJ)": 9.54, "r²SCAN-D4": 9.38, "B2GP-PLYP-D3(BJ)": 9.64, "CCSD(T)": 9.76}, "Hartree–Fock_orbitals_[binding_eV,kinetic_eV,electrons]": [[10.2, 25.4, 2, "moved to the ionisation energy"], [12.0, 27.9, 2], [12.3, 32.9, 2], [12.6, 36.8, 2], [13.2, 33.5, 2], [13.5, 27.7, 2], [14.0, 25.3, 2], [14.1, 34.2, 2], [14.5, 28.2, 2], [14.6, 34.1, 2], [15.1, 26.2, 2], [15.4, 31.1, 2], [16.1, 29.6, 4], [17.6, 32.3, 2], [17.8, 36.6, 2], [18.1, 32.2, 2], [20.0, 32.3, 2], [23.2, 37.5, 2], [26.0, 35.0, 4], [29.5, 15.2, 2], [29.9, 36.3, 2], [30.9, 16.4, 2], [38.4, 66.3, 2], [306.2, 435.9, 8], [560.5, 794.3, 2]], "BEB_cross_section_Å²": {"10 eV": 0.0428, "12 eV": 0.373, "15 eV": 1.87, "20 eV": 6.24, "30 eV": 12.9, "50 eV": 18.8, "70 eV": 20.1, "100 eV": 19.7, "200 eV": 15.7, "500 eV": 9.2, "1000 eV": 5.57}, "its_peak": {"eV": 76, "Å²": 20.2}, "BEB_rate_coefficient_for_Maxwellian_electrons_m³_per_s": {"kT = 2 eV": {"value": 3.1e-16, "with_the_methods'_highest_and_lowest_ionisation_energies": [3.1e-16, 3.5e-16]}, "kT = 3 eV": {"value": 2.9e-15, "with_the_methods'_highest_and_lowest_ionisation_energies": [2.9e-15, 3.1e-15]}, "kT = 5 eV": {"value": 2.2e-14, "with_the_methods'_highest_and_lowest_ionisation_energies": [2.2e-14, 2.3e-14]}, "kT = 10 eV": {"value": 1.3e-13, "with_the_methods'_highest_and_lowest_ionisation_energies": [1.3e-13, 1.3e-13]}}, "on_G₀W₀'s_levels": {"G₀W₀_levels_[binding_eV,kinetic_eV,electrons,make-up]": [[9.9, 27.2, 2, "41% Cl 3p, 28% P 3p"], [11.1, 34.4, 2, "72% Cl 3p"], [11.4, 31.1, 2, "78% Cl 3p"], [11.6, 40.8, 2, "40% Cl 3p, 27% C 2p"], [12.1, 33.7, 2, "57% Cl 3p"], [12.6, 27.8, 2, "63% Cl 3p, 22% C 2p"], [13.0, 28.9, 2, "40% Cl 3p, 32% C 2p"], [13.1, 34.0, 2, "42% C 2p, 22% H 1s"], [13.5, 34.3, 2, "40% C 2p, 29% H 1s"], [13.6, 29.0, 2, "52% C 2p, 38% H 1s"], [14.2, 27.4, 2, "44% C 2p, 26% H 1s"], [14.4, 31.0, 2, "42% C 2p, 27% H 1s"], [14.8, 30.3, 2, "44% C 2p, 23% H 1s"], [15.0, 27.2, 2, "32% C 2p, 25% Cl 3p"], [16.1, 32.7, 4, "45% C 2p, 22% O 2p"], [16.7, 31.9, 2, "41% C 2p"], [18.0, 32.0, 2, "19% C 2p"], [20.8, 37.4, 2, "34% O 2p"], [22.9, 35.8, 4, "46% C 2s, 30% H 1s"], [24.8, 15.8, 2, "86% Cl 3s"], [25.7, 37.1, 2, "46% C 2s"], [26.2, 16.9, 2, "61% Cl 3s"], [32.4, 65.4, 2, "63% O 2s"], [280.2, 435.5, 8, "99% C 1s", "DFT's"], [524.0, 793.7, 2, "100% O 1s", "DFT's"]], "BEB_cross_section_Å²": {"10 eV": 0.0169, "12 eV": 0.503, "15 eV": 2.75, "20 eV": 7.99, "30 eV": 15.5, "50 eV": 21.7, "70 eV": 23.0, "100 eV": 22.3, "200 eV": 17.5, "500 eV": 10.2, "1000 eV": 6.14}, "its_peak": {"eV": 73, "Å²": 23.0}, "BEB_rate_coefficient_for_Maxwellian_electrons_m³_per_s": {"kT = 2 eV": 4.1e-16, "kT = 3 eV": 3.9e-15, "kT = 5 eV": 2.8e-14, "kT = 10 eV": 1.5e-13}, "agreement": "Its first level, at 9.88 eV, is 2% above ωB97M-V's vertical ionisation energy. Its peak is 14% above that on Hartree–Fock's levels, and its rate at kT = 3 eV is 32% above theirs."}, "in_ωB97M-V": {"dipole_moment_D": 2.91, "mean_polarisability_Å³": 16.0}, "atoms_in_ωB97X-D3(BJ)_Å": "P 0.000 0.000 0.000; Cl -1.133 0.902 1.494; Cl -0.926 -1.861 0.029; C -1.958 2.584 -1.520; C -1.770 1.128 -1.935; C -1.522 1.009 -3.435; C -2.948 0.259 -1.507; O -0.505 0.671 -1.333; H -1.069 3.175 -1.787; H -2.828 3.008 -2.044; H -2.127 2.670 -0.438; H -1.331 -0.038 -3.712; H -2.405 1.363 -3.990; H -0.654 1.616 -3.731; H -2.816 -0.781 -1.832; H -3.092 0.275 -0.418; H -3.860 0.658 -1.979", "run_times": ["ωB97X-D3(BJ) relaxations of a neutral species, with its vibrations, and its single points in four functionals and with spin–orbit coupling, and its ions at that structure, its Hartree–Fock orbitals and its dipole in small fields, in PySCF (17 atoms): 748 s on 8 vCPUs (Intel Xeon).", "ωB97X-D3(BJ) single points of a neutral and its cation, with the neutral's Hartree–Fock orbitals and G0W0 levels, in PySCF (17 atoms): 144 s on 8 vCPUs (AMD EPYC)."]}